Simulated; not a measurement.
{"formula": "YAgSeS", "space_group": "P2_1", "property": "band gap under pressure", "method": {"name": "r²SCAN, from cells of slightly less and more volume with the shape and atoms relaxed, at 0 K", "program": "dft", "known_error": "In our tests of r²SCAN on nine mostly stiff crystals without moments, the gap's dE/d ln V was on average 1.0 eV from the measured one and its dE/dP 7 meV per GPa, though a soft crystal's error per GPa can be many times that."}, "notes": ["The remaining notes are on the crystal's structure and ground state.", "r²SCAN puts Cu's and Ag's filled d levels too high, so such a compound's gap is typically 0.6 to 1.1 eV too narrow, and can close."], "caution": "Some of these results are doubtful; see the notes after them.", "values": {"gap_slope_with_pressure_meV_per_GPa": -11.0, "gap_slope_with_log_volume_eV": 0.71, "least_direct_gap_slope_with_log_volume_eV": 0.71, "hydrostatic_bulk_modulus_GPa": 64.4}, "structure": {"cell": {"a": 4.185, "b": 6.666, "c": 6.667, "beta": 91.06}, "sites": [["Ag", "2a", 0.0009, 0, 0.2519], ["Y", "2a", 0.2267, 0.4922, 0.2648], ["Se", "2a", 0.2782, 0.1967, 0.9499], ["S", "2a", 0.261, 0.7945, 0.5489]], "relaxed_in": "r²SCAN", "starting_structure": "a calculated one from the Open Quantum Materials Database"}, "ground_state": {"method": "r²SCAN", "program": "dft", "energy_above_hull_meV_per_atom": 20, "band_gap_eV": 1.43, "magnetic_order": "none"}, "notes_on_the_results": {"notes": ["With 2% less and more volume (steps of 0.02 in ln V), and the shape and atoms relaxed, the pressure changes by +1.34 and −1.24 GPa, which is a bulk modulus of 64.4 GPa. Each 1% of volume changes a by 0.40%, b by 0.29% and c by 0.31%, and the angles too.", "The r²SCAN gap changes by −16 meV when squeezed and by +12 meV when stretched, so dE/d ln V is 0.71 eV and dE/dP is −11.0 meV per GPa.", "The gap stays direct, so the least direct gap has nearly the same slope.", "A slope of under 1 eV in the volume is within the method's error, so even its sign is unsure."]}, "run_times": {"this_property": ["r²SCAN relaxation in a fixed cell, 7 runs (8 atoms, 192 k-points): from 12 s (1 step) to 26 s (5 steps) on 16 vCPUs (AMD EPYC), summing to 2.3 min.", "r²SCAN single point with band energies, 3 runs (8 atoms, 54 k-points, bands at 68 k-points): 20 to 24 s each on 4 vCPUs (AMD EPYC), summing to 66 s.", "Together these used 42 vCPU-minutes."]}}